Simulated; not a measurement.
{"formula": "Mo2Ni6P3", "space_group": "Pmmn", "property": "relaxed structure and formation energy", "method": {"name": "r²SCAN", "program": "dft", "known_error": "On compounds other than oxides and halides in our tests, it missed measured formation enthalpies by 0.06 eV per atom and volumes by 1.6% on average. Its competing phases and elements may have used any of our builds. Put on one zero, their energies agreed within 0.13 meV per atom in nine of ten, but about one magnetic run in fifty ended in another state."}, "notes": ["A learned potential took the relaxation's first steps, and DFT finished it. No distortion of lower symmetry was looked for, except any that an order of spins or orbitals brings, so the crystal may be unstable against one.", "The hull is built from a list of measured and predicted phases of these elements, in the same method. Most of those were relaxed by a learned potential and then loosely by DFT, which in a few left the potential's cell as it was.", "In our tests the cohesive energies of 22 transition metals missed by 0.4 eV per atom on average, and a compound carries its elements' errors in proportion.", "The states at the Fermi level are averaged over about 0.1 eV.", "A label such as Ni1 counts that element's sites, in the structure's order.", "The formation energy is relative to bcc Mo, ferromagnetic fcc Ni and black P (measured enthalpies usually start from red P or else from white P, which lies higher).", "Our list of phases has no other structure of this formula, so none was compared."], "values": {"formation_energy_eV_per_atom": -0.481, "energy_above_hull_meV_per_atom": 0, "cohesive_energy_eV_per_atom": 4.97, "band_gap_eV": 0.0, "states_at_fermi_level_per_eV_per_atom": 0.62, "unenhanced_sommerfeld_coefficient_mJ_per_K2_per_mol_of_atoms": 1.46, "density_g_per_cm3": 8.36, "volume_Å3_per_atom": 11.5, "magnetic_order": "none", "dimensions_of_bonding": 3, "is_polar": false, "nearest_neighbours_Å": {"Ni–P": 2.16, "Mo–P": 2.44}, "neighbours": {"Mo": "4 P (2 at 2.44, 1 at 2.46 and 1 at 2.52 Å), 8 Ni at 2.72 to 2.99 Å and 2 Mo at 3.04 Å", "Ni1": "5 P (1 at 2.26 and 4 at 2.54 Å) and 8 Ni (2 at 2.57, 4 at 2.66 and 2 at 2.75 Å)", "Ni2": "4 P (2 at 2.22 and 2 at 2.30 Å), 4 Ni (2 at 2.54 and 2 at 2.57 Å) and 4 Mo at 2.79 Å [NiP₄ tetrahedron, angles 99 to 113°]", "Ni3": "2 P at 2.24 Å (102° apart), 6 Ni at 2.49 to 2.75 Å and 4 Mo (2 at 2.72, 1 at 2.77 and 1 at 2.99 Å)", "Ni4": "3 P (1 at 2.16 and 2 at 2.27 Å), 7 Ni at 2.49 to 2.66 Å and 2 Mo at 2.72 Å", "P1": "7 Ni (1 at 2.26, 4 at 2.27 and 2 at 2.30 Å) and 2 Mo at 2.46 Å [PNi₇Mo₂ tricapped trigonal prism]", "P2": "6 Ni (4 at 2.16 to 2.24 and 2 at 2.54 Å) and 3 Mo (2 at 2.44 and 1 at 2.52 Å)"}, "lowest_mixture_of_other_formulas": [{"formula": "Ni3P", "space_group": "I-4", "share_of_atoms": 0.455, "formation_energy_eV_per_atom": -0.438, "structure_is_from": "the Materials Project"}, {"formula": "MoNiP", "space_group": "P-62m", "share_of_atoms": 0.409, "formation_energy_eV_per_atom": -0.579, "structure_is_from": "the Materials Project"}, {"formula": "Mo2Ni3P", "space_group": "P6_3/mmc", "share_of_atoms": 0.136, "formation_energy_eV_per_atom": -0.322, "structure_is_from": "the Materials Project"}], "energy_above_that_mixture_meV_per_atom": -1}, "measured": ["Measured on Mo2Ni6P3 (orthorhombic): density 7.63 g/cm³ (directly measured density)."], "structure": {"origin_choice": 2, "cell": {"a": 3.489, "b": 12.842, "c": 5.649}, "sites": [["Mo", "4e", 0.25, 0.082, 0.1168], ["Ni", "2a", 0.25, 0.25, 0.7248], ["Ni", "2b", 0.25, 0.75, 0.9404], ["Ni", "4e", 0.25, 0.0397, 0.6367], ["Ni", "4e", 0.25, 0.6515, 0.5501], ["P", "2a", 0.25, 0.25, 0.3251], ["P", "4e", 0.25, 0.6124, 0.178]], "relaxed_in": "r²SCAN", "before_relaxation": {"source": "a calculated one from the Materials Project", "space_group": "Pmmn", "origin_choice": 2, "cell": {"a": 3.528, "b": 12.849, "c": 5.675}, "sites": [["Mo", "4e", 0.25, 0.0824, 0.1162], ["Ni", "2a", 0.25, 0.25, 0.7314], ["Ni", "2b", 0.25, 0.75, 0.9372], ["Ni", "4e", 0.25, 0.04, 0.6377], ["Ni", "4e", 0.25, 0.6514, 0.5481], ["P", "2a", 0.25, 0.25, 0.3279], ["P", "4e", 0.25, 0.612, 0.1755]]}}, "notes_on_the_results": {"notes": ["Through its 4 P, Mo shares edges with 2 Mo and 4 Ni, and corners with 3 Mo (Mo–P–Mo 91 to 123°) and 17 Ni. Through its 2 to 5 P, each Ni shares edges with 0 to 4 Mo and 1 to 10 Ni, and corners with 2 to 10 Mo and 6 to 14 Ni (Ni–P–Ni 69 to 144°).", "The relaxed crystal is itself among the listed phases, one from the Materials Project, and the Materials Project or the COD lists a sample in its space group.", "No lower state came from starting with parallel or opposed spins."]}, "run_times": {"relaxation_and_ground_state": ["r²SCAN single point, 3 runs (22 atoms): from 24 s (140 k-points, light settings) to 38 s (32 k-points, spin-polarised) on 4 vCPUs (AMD EPYC), summing to 87 s.", "r²SCAN single point, 9 runs: from 15 s (22 atoms, 140 k-points, spin-polarised, light settings) to 64 s (44 atoms, 64 k-points, spin-polarised, light settings) on 16 vCPUs (AMD EPYC), summing to 4.6 min.", "r²SCAN relaxation (22 atoms, 160 k-points, 6 steps): 32 s on 16 vCPUs (AMD EPYC).", "r²SCAN single point with band energies (22 atoms, 180 k-points, bands at 187 k-points): 35 s on 16 vCPUs (AMD EPYC).", "Together these used 98 vCPU-minutes."]}}